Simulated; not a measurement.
{"formula": "Sr2Sb", "space_group": "I4/mmm", "property": "optical response and colour of a metal", "method": {"name": "r²SCAN+rVV10", "program": "dft", "known_error": "In our tests on 21 metals, its reflectance near 633 nm missed the measured one by 4 percentage points in the median, but by 19 to 28 in copper, TiN and AuAl₂, and in an earlier test by 38 in VN."}, "notes": ["The spectrum is that of independent particles, without local fields or spin–orbit coupling. The free electrons' damping isn't calculated, but taken as 0.1 eV. The transitions between bands are smeared by 0.1 eV, and their lifetimes, which would smooth peaks and dips, are left out.", "A reflectance is a flat surface's at normal incidence, and the colour is that of its mirror reflection in daylight. They and ε are means over polarisations. The film is free-standing and has that mean ε, and the sunlight is AM1.5G. The sphere is far smaller than the wavelength, and a value for a range is a mean over photon energy."], "caution": "Some of these results are doubtful; see the notes after them.", "values": {"unscreened_plasma_energy_of_free_electrons_eV": null, "polarisation_of_plasmon_and_onset": "none, as they are those of the mean ε", "lowest_plasmon_eV": null, "interband_onset_eV": null, "reflectance_percent": {"450 nm": 42, "550 nm": 31, "633 nm": 26, "650 nm": 26}, "permittivity_at_633_nm": {"ε1": 8.5, "ε2": 3.2}, "interband_ε2": {"0.5 eV": 2.5, "0.75 eV": 2.7, "1 eV": 3.0, "1.25 eV": 3.5, "1.5 eV": 4.3, "2 eV": 3.0, "3 eV": 14, "5 eV": 5.2}, "colour_CIELAB": {"L*": 63, "a*": -1, "b*": -13, "C*": 13}, "sunlight_absorbed_by_an_opaque_piece_percent": 70, "daylight_through_a_10_nm_film_percent": 56, "width_of_hyperbolic_range_eV": 0.13, "absorption_of_a_small_sphere_in_water_um2_per_um3": {"400 to 700 nm": 7.5, "700 to 1350 nm": 3.3}, "mean_interband_ε2_from_800_to_2500_nm": 3.2}, "structure": {"cell": {"a": 5.008, "c": 17.744}, "sites": [["Sr", "4c", 0, 0.5, 0], ["Sr", "4e", 0, 0, 0.1779], ["Sb", "4e", 0, 0, 0.3652]], "relaxed_in": "r²SCAN+rVV10", "starting_structure": "a calculated one from the Materials Project"}, "ground_state": {"method": "r²SCAN+rVV10", "program": "dft", "energy_above_hull_meV_per_atom": 30, "magnetic_order": "none"}, "notes_on_the_results": {"notes": ["In this method it is a semimetal, whose few free carriers depend on how the Fermi level is smeared. Their plasma energy comes out about 1.2 eV (1.4 across c and 0.5 along c), which is too rough to count as a value, and the plasmon gets none either.", "Up to 8 eV, the mean ε₂ of the transitions between bands has local peaks of 4.4 at 1.6 eV and 15 at 2.9 eV. It is already over 1 at 0.3 eV, the lowest energy that is looked at, so no onset is given.", "Between 0.5 and 5 eV, a small sphere of it in water absorbs with its most prominent peak at 1.84 eV, where its cross-section for each volume is 5.3 μm² per μm³ and ε is 8.3 + 4.4i for the polarisation that absorbs most. By 5 eV that cross-section has risen further, to 79. The sphere's plasmon needs ε₁ near −3.5 and a small ε₂.", "From 0.3 eV, the lowest energy that is looked at, to 0.43 eV the crystal is hyperbolic: ε₁ is negative for one polarisation and positive for another, and in both larger in size than ε₂. The loss matters least at 0.32 eV, where ε is −17 + 9.1i across c and 10 + 4.5i along c. Its upper end is set by the negative ε₁, and just beyond it ε is −4.1 + 4.4i across c."]}, "run_times": {"this_property": ["r²SCAN+rVV10 single point with independent-particle optics (6 atoms, 288 k-points, 79 empty bands): 7.8 min on 4 vCPUs (AMD EPYC)."]}}